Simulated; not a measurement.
{"formula": "HgCd2Te3", "space_group": "Cmc2_1", "property": "point defect", "of": {"defect": "Li on Cd's site"}, "method": {"name": "r²SCAN+rVV10 supercell at one k-point, searched from several starting structures in PBEsol, corrected for its size, and set against HSE06's band edges", "program": "VASP 6.6.1, with our DFT code for the band edges and the permittivity, and pydefect 0.10.1 for the correction", "known_error": "Twenty-four acceptors' levels were 0.26 eV from measured ones on average, and mostly too deep; formation energies were 0.5 eV off for Schottky and Frenkel pairs, nearly all in halides, and a like calculation of neutral oxygen vacancies was 0.8 eV off."}, "notes": ["Charges from +1 to −1 were calculated, in a supercell of 48 atoms whose images lie 11.0 Å apart. There, at one mean-value k-point, away from Γ, VASP relaxed ten defect structures with PBEsol, and then, with r²SCAN+rVV10, the best at each charge that the defect held. A relaxation stops, often at its first step in the second functional, once it is predicted to gain under 4 meV more in the first or 8 meV in the second, and that gain is counted. One that runs out of steps may have up to 50 meV left. The size correction (after Kumagai and Oba) uses a static permittivity of 12.5 to 13.5 by axis.", "Only the nearest neighbours are listed, so longer bonds may be left out.", "The remaining notes are on the crystal's structure and ground state.", "The ground state's two gaps alone don't show whether spin–orbit coupling has inverted the bands.", "Without spin–orbit coupling, a narrow gap in r²SCAN+rVV10 of a compound of Sb, Te, Hg or Tl can be too wide as well as too narrow.", "With spin–orbit coupling a gap in r²SCAN+rVV10 is usually too narrow, unless the bands are inverted, so it needn't be nearer the real one than the gap without."], "caution": "Some of these results are doubtful; see the notes after them.", "values": {"host_band_gap_eV": 1.06, "stable_charges": [0, -1], "transition_levels": [{"charges": "0/-1", "above_valence_band_eV": 0.04, "below_conduction_band_eV": 1.02, "kind": "shallow acceptor"}], "formation_energy_with_fermi_level_at_valence_band_top_eV": {"+1": 1.15, "0": 0.71, "-1": 0.75}, "formation_energy_with_fermi_level_in_mid_gap_eV": 0.22, "growth_for_these_energies": {"favours_the_defect": "most", "chemical_potentials_from_elements_at_0_K_eV": {"Li": -1.77, "Cd": -1.03}, "in_equilibrium_with": ["the phases into which the crystal would decompose, in its place", "elemental Te", "solid CdTe from the Materials Project", "solid Li₂Te from the Materials Project"]}}, "structure": {"cell": {"a": 13.802, "b": 7.971, "c": 7.563}, "sites": [["Hg", "4a", 0, 0.1668, 0], ["Cd", "8b", 0.1669, 0.3333, 0.4988], ["Te", "4a", 0, 0.167, 0.374], ["Te", "8b", 0.1669, 0.3338, 0.8723]], "relaxed_in": "r²SCAN+rVV10", "starting_structure": "a calculated one from the Open Quantum Materials Database"}, "ground_state": {"method": "r²SCAN+rVV10", "program": "our DFT code", "energy_above_hull_meV_per_atom": 8, "magnetic_order": "none"}, "notes_on_the_results": {"notes": ["Aligned by the mean electrostatic potential, HSE06's valence-band top lies 0.21 eV below r²SCAN+rVV10's, and its conduction-band bottom 0.20 eV above r²SCAN+rVV10's, whose gap is 0.65 eV with the supercell's settings. These values leave out spin–orbit coupling, which narrows the ground state's gap by 0.25 eV. Unless it is said below, a deep level stays put while those edges move, so its depth changes by that edge's shift.", "The level (0/−1) is shallow: no deeper state of its hole was found by a search that began in PBEsol, and a hydrogen-like model with a calculated band mass of 0.46 free-electron masses binds it by roughly 0.038 eV. No positive state was found to be stable in the gap (though the crossing (+1/−1) lies only 0.20 eV inside the valence band).", "At a charge of −1, it has 4 Te at 2.73 Å, where Cd had 4 Te at 2.82 Å.", "At a charge of +1 it or the atoms near it can rearrange, but the best such structure that was found misses being stable by 0.43 eV where it comes nearest: it has 4 Te at 2.60 to 2.76 Å, where Cd had 4 Te at 2.82 Å, and lies 0.5 Å off the site, and 2 Te atoms have moved 0.9 Å off their sites, and two Te have formed a bond of 2.83 Å.", "These energies put the crystal 8 meV per atom above its competing phases of other formulas, which is within the functional's error, so it is taken as level with them, which narrows the chemical potentials' range or fixes them.", "With the Fermi level less than 0.31 eV below the conduction-band bottom its energy is below zero, so it would form until it had pushed the Fermi level back.", "Another form of this crystal is 4 meV per atom lower, so this one may be unstable to a distortion that this supercell can't hold."]}, "run_times": {"this_property": ["Our DFT code, r²SCAN single point, 2 runs (12 atoms): 16 s (3×3×3 k-mesh) and 32 s (90 k-points) on 4 vCPUs (AMD EPYC).", "Our DFT code, r²SCAN single point with band energies (12 atoms, 60 k-points, bands at 70 k-points): 29 s on 16 vCPUs (AMD EPYC).", "Our DFT code, r²SCAN single point with band energies (12 atoms, 60 k-points, bands at 4 k-points): 26 s on 4 vCPUs (AMD EPYC).", "Our DFT code, HSE06 single point (12 atoms, 36 k-points): 2.9 min on 16 vCPUs (AMD EPYC).", "Our DFT code, r²SCAN single point with band energies (12 atoms, 60 k-points, bands at 4 k-points): 28 s on 4 vCPUs (AMD EPYC).", "Our DFT code, r²SCAN DFPT Γ-point phonons, permittivity and Born charges with their ground state (12 atoms, 90 k-points, further k-points of its own for the field's response): 3.2 min on 16 vCPUs (AMD EPYC).", "pydefect, finite-size charge corrections, 9 runs: 2 to 3 s each on 4 vCPUs, summing to 19 s.", "Its runs, timed or not, include those on the perfect crystal, and any on an element, but not those behind its hull of competing phases."]}}